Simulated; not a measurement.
{"formula": "MnHg", "space_group": "Pm-3m", "property": "optical response and colour of a metal", "method": {"name": "r²SCAN", "program": "dft", "known_error": "In our tests on 21 metals, its reflectance near 633 nm missed the measured one by 4 percentage points in the median, but by 19 to 28 in copper, TiN and AuAl₂, and in an earlier test by 38 in VN."}, "notes": ["The spectrum is that of independent particles, without local fields or spin–orbit coupling. The free electrons' damping isn't calculated, but taken as 0.1 eV. The transitions between bands are smeared by 0.1 eV, and their lifetimes, which would smooth peaks and dips, are left out.", "A reflectance is a flat surface's at normal incidence, and the colour is that of its mirror reflection in daylight. They and ε are means over polarisations. The film is free-standing and has that mean ε, and the sunlight is AM1.5G. The sphere is far smaller than the wavelength, and a value for a range is a mean over photon energy. The dip is the lowest clear local minimum from 390 to 750 nm, and its place is only rough.", "These are the figures of the magnetic order that is given, and can change much with that order. The plasma energy and colour can be far off if the moments are false.", "The lowest plasmon is taken as the first energy at which ε₁ rises through zero with an ε₂ under 2, or under 5 if that zero is sharp. The strongest peak of energy loss can lie far higher. Over 8 eV ε₁ often grazes zero, so the plasmon can be many eV wide, and another zero could have counted. Its energy hasn't been tested against measurement.", "The remaining notes are on the crystal's structure and ground state.", "r²SCAN can give a metal moments that are too large, or that the real one lacks, and can choose the wrong order.", "r²SCAN's large moments on Mn made several metals' volumes over 5% too large in our tests."], "structure": {"cell": {"a": 3.317}, "sites": [["Mn", "1a", 0, 0, 0], ["Hg", "1b", 0.5, 0.5, 0.5]], "relaxed_in": "r²SCAN", "starting_structure": "a measured one from the Crystallography Open Database"}, "values": {"unscreened_plasma_energy_of_free_electrons_eV": 5.83, "lowest_plasmon_eV": 11.46, "interband_onset_eV": null, "reflectance_percent": {"450 nm": 54, "550 nm": 36, "633 nm": 49, "650 nm": 53}, "permittivity_at_633_nm": {"ε1": -3.0, "ε2": 9.4}, "dip_in_reflectance": {"wavelength_nm": 560, "reflectance_percent": 36}, "interband_ε2": {"0.5 eV": 22, "0.75 eV": 32, "1 eV": 60, "1.25 eV": 21, "1.5 eV": 13, "2 eV": 8.8, "3 eV": 18, "5 eV": 7.1}, "plasmonic_quality_−ε1/ε2_at_633_nm": 0.32, "colour_CIELAB": {"L*": 70, "a*": 11, "b*": -13, "C*": 17}, "sunlight_absorbed_by_an_opaque_piece_percent": 37, "daylight_through_a_10_nm_film_percent": 39, "absorption_of_a_small_sphere_in_water_um2_per_um3": {"400 to 700 nm": 16, "700 to 1350 nm": 5.2}, "mean_interband_ε2_from_800_to_2500_nm": 32}, "ground_state": {"method": "r²SCAN", "program": "dft", "energy_above_hull_meV_per_atom": 41, "magnetic_order": "antiferromagnetic"}, "notes_on_the_results": {"notes": ["The mean ε₁ first rises through zero at 2.08 eV, but with an ε₂ of 8.9 that is too damped to count as a plasmon. The lowest zero that is sharp, or has little loss, is the plasmon at 11.46 eV.", "Up to 8 eV, the mean ε₂ of the transitions between bands has local peaks of 61 at 1.0 eV and 21 at 2.7 eV. It is already over 1 at 0.3 eV, the lowest energy that is looked at, so no onset is given. A clear window, in which it stays under 1 just above the plasmon, is looked for only where the plasmon lies under 5 eV.", "Between 0.5 and 5 eV, a small sphere of it in water absorbs with its most prominent peak at 2.01 eV, where its cross-section for each volume is 23 μm² per μm³ and ε is −1.8 + 9.1i. By 5 eV that cross-section has risen further, to 69. The sphere's plasmon needs ε₁ near −3.5 and a small ε₂."]}, "run_times": {"this_property": ["r²SCAN single point with independent-particle optics (4 atoms, 14×14×14 k-mesh, 69 bands, k·p interpolation between the k-points, spin-polarised): 54 s on 4 vCPUs (AMD EPYC)."]}}